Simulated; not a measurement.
{"formula": "LaMgIn2", "space_group": "Cmcm", "property": "Bader charges", "method": {"name": "r²SCAN, with Bader's analysis of the density", "program": "our DFT code", "known_error": "In our tests on over 100 crystals, our DFT code's and VASP's mean charges of an element differed by 0.01 e in the median, and by about 0.3 e at most, in perchlorates, where our DFT code's match a calculation with all the electrons."}, "notes": ["A Bader charge is not an oxidation state: in a salt it's usually smaller, and in an alloy it also counts how the atoms share the space.", "Our own script averages the atoms' charges, and gives any maximum of the density on a bond between two like atoms of a non-metal or metalloid to those atoms.", "Electrons between the atoms, as in an electride, count as an atom's unless the density has a maximum there."], "structure": {"cell": {"a": 4.926, "b": 11.875, "c": 7.381}, "sites": [["La", "4c", 0, 0.0903, 0.25], ["Mg", "4c", 0, 0.8001, 0.25], ["In", "8f", 0, 0.3815, 0.0518]], "relaxed_in": "r²SCAN", "starting_structure": "a calculated one from the Alexandria database"}, "values": {"mean_charges_e": {"La": 1.28, "Mg": 1.36, "In": -1.32}, "mean_basin_volumes_Å3": {"La": 26.5, "Mg": 8.7, "In": 36.4}}, "ground_state": {"method": "r²SCAN", "program": "our DFT code", "energy_above_hull_meV_per_atom": 30, "magnetic_order": "none"}, "run_times": {"this_property": ["Our DFT code, r²SCAN single point with Bader charges (8 atoms, 480 k-points): 36 s on 4 vCPUs (Intel Xeon)."]}}